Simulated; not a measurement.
{"formula": "GeO2", "crystal": "rutile GeO2", "space_group": "P4_2/mnm", "property": "how much a point defect lowers the lattice thermal conductivity", "of": {"defect": "Hf on Ge's site", "site": "2a (0, 0, 0)", "charge": 0, "unpaired_electrons": 0, "guest's_distance_from_that_site_in_r²SCAN_Å": 0.0, "masses_amu": {"Hf": 178.5, "Ge": 72.6}, "1e20_per_cm3_as_percent_of_the_atoms": 0.094}, "series": ["Defects on Ge's site in rutile GeO2, at a charge of 0, as scatterers of heat", "Hf on Ge's site in rutile GeO2, at each charge, as a scatterer of heat", "Hf on Ge's site in different crystals, at a charge of 0, as a scatterer of heat"], "method": {"programs": "VASP 6.6.1 for the forces, phono3py 4.13 for three-phonon scattering and the Boltzmann equation, FourPhonon 1.3 for four-phonon scattering, and our own scripts for the sum over the three lowest branches, isotope scattering (by Tamura's formula), relaxations, force constants and T-matrix", "steps": ["The defect's spin and starting structure were taken from a separate search of ours in VASP, among several structures. By that search's energies in r²SCAN, set against HSE06's band edges, this is its stable charge for Fermi levels from 0 to 3.76 eV above the valence-band top, in a gap of 3.76 eV.", "It was relaxed in r²SCAN in supercells of 72 and 192 sites, and from r²SCAN's structure in HSE06 and in PBEsol in 72, each at that method's own lattice constants. Its distances and stretching constants are given for the large supercell in r²SCAN, and for the small one in the other two.", "In each of those, force constants were calculated for the guest and its first neighbours, and for any far-moved or spin-bearing atoms and their neighbours, by moves of ±0.02 Å, with symmetry used for equivalent atoms. In r²SCAN's small supercell that was done for the nearest 9 atoms, out to about the second neighbours, and every method takes the outer ones' part from there. HSE06 and PBEsol take the change from the small supercell to the large one from r²SCAN. Further out, to about 8 Å, the change in the force constants comes from the defect's strain and the pure crystal's third-order constants.", "Each phonon's rate of scattering is the T-matrix's, which holds to all orders for one defect in an endless crystal (after Mingo and others, 2010). It's averaged over the defect's orientations, multiplied by the concentration, and added to the phonon's other rates. A rate that is given for a frequency is a weighted mean over the phonons within about 12% of it, each scaled to it as the fourth power (or within about 20% and as the square, for the pure crystal's). So near a sharp resonance it can be far from the rate at that very frequency. Mass and bonds interfere, so their separate parts don't add up to the whole. A resonance here is a frequency at which one scattering channel's phase shift rises through an odd multiple of π/2, where that channel scatters as strongly as it can. It may be sharp or very broad, and is counted only if the shift goes on by at least 0.1π before it falls back. The shifts are found with the crystal's spectrum smoothed over about 0.2% of its highest frequency, so a resonance that needs a sharper feature of that spectrum, such as a flat band's edge, isn't counted. In 200 tests on coarser grids of frequencies and wavevectors, 96% gave the same result within 3%. In the others the lowest resonance moved by up to 60%, or was found on only one grid.", "The pure crystal was relaxed in each method, at 0 K and with no thermal expansion. HSE06's was relaxed in r²SCAN with the hybrid's change in the forces and stress added, as found in a supercell of 72 atoms.", "Its harmonic force constants come from moving each atom by ±0.02 Å, in r²SCAN in a supercell of 192 atoms. HSE06's and PBEsol's are those, plus the method's own difference from r²SCAN in 72 atoms. Each supercell has one k-point, away from Γ, and a cutoff of 420 eV. The host's Ge has its d shell in the PAW core. The dipoles' long-range part has VASP's Born charges in PBEsol, and the electronic permittivity in r²SCAN from our DFT code. It's multiplied by 1.07 in HSE06 and 0.89 in PBEsol, as fitted to their distant force constants.", "Its third- and fourth-order constants were fitted to the forces in small, randomly shaken supercells, in r²SCAN and in PBEsol. HSE06 has no fit of its own. It takes r²SCAN's, with the third order multiplied by 0.98, the ratio of the two methods' cubic forces in one shaken supercell.", "The conductivity is the lattice's alone, with three-phonon, four-phonon and natural isotope scattering, and is a mean over directions unless one is named. Relaxation times were summed over a mesh of 5,625 wavevectors, except in the three lowest branches, which our own script summed over 6,000 distinct ones that crowd towards Γ. There the three- and four-phonon rates are interpolated, with the three-phonon ones near Γ calculated on meshes two and four times as fine. For longer waves than were calculated, both are taken to fall as the square of the frequency. What the full solution of the Boltzmann equation adds to the relaxation times' result was taken from a mesh of 1,053 wavevectors, and the tunnelling between branches was added."], "known_error": "This method missed our pass mark against measurements at 300 K. For 11 impurities that give few free carriers, r²SCAN's added thermal resistivity is typically off by a factor of 1.6, either way, where the mark was 1.5. The worst three are off by 2.5 to 3, and the conductivity itself typically by 22%. Of 21 pairs of their samples that differ clearly, 15 are in the right order. A twelfth impurity gave no result. No oxide is in that check. The change in the force constants is cut off beyond the nearest atoms, in every method alike. Against r²SCAN's own forces for a frozen sound wave, on ten dopants, that put the bonds' part of the scattering off by about 10% in the middle of the acoustic band, and by a typical factor of 1.5 (2.7 at worst) at the lowest frequencies tested, either way. Against published calculations of 12 defects, r²SCAN's added resistivity is within 40% for nine. For three shallow dopants it's about two to four times smaller than theirs, which we haven't explained."}, "results": {"r²SCAN": {"mean_conductivity_at_300_K_W_per_m_K": {"pure": 53.2, "1e17 per cm³": 53.2, "1e18 per cm³": 52.8, "1e19 per cm³": 50.0, "1e20 per cm³": 37.5, "1e21 per cm³": 17.3}, "defects_per_cm3_that_lower_it_by": {"a tenth": 1.9e+19, "half": 3.3e+20}, "with_1e20_defects_per_cm3": {"fall_at_300_K_percent": 30, "added_thermal_resistivity_at_300_K_m_K_per_kW": 7.9, "conductivity_at_300_K_with_part_of_the_scattering_W_per_m_K": {"the change of mass alone": 41.4, "the change of the bonds alone": 45.4}, "other_conductivities_W_per_m_K": {"across c, at 300 K": {"pure": 44.8, "with_defects": 31.7}, "along c, at 300 K": {"pure": 69.9, "with_defects": 49.1}, "at 200 K": {"pure": 94.8, "with_defects": 55.4}, "at 400 K": {"pure": 36.8, "with_defects": 28.4}, "at 600 K": {"pure": 22.9, "with_defects": 19.2}, "with boundaries that limit free paths to 20 nm, at 300 K": {"pure": 15.3, "with_defects": 13.1}, "with boundaries that limit free paths to 100 nm, at 300 K": {"pure": 28.5, "with_defects": 21.5}, "with boundaries that limit free paths to 1000 nm, at 300 K": {"pure": 43.2, "with_defects": 29.9}}, "below_which_half_of_the_heat_is_carried_by_relaxation_times_at_300_K": {"frequency_THz": {"pure": 4.1}, "free_path_nm": {"pure": 68}}, "mean_scattering_rates_of_phonons_at_300_K_per_ns": {"1.5 THz": {"by_the_defects": 2.1, "by_their_mass_alone": 0.41, "by_their_bonds_alone": 0.24, "in_the_pure_crystal": 12}, "2 THz": {"by_the_defects": 190, "by_their_mass_alone": 1.6, "by_their_bonds_alone": 0.95, "in_the_pure_crystal": 22}, "3 THz": {"by_the_defects": 32, "by_their_mass_alone": 19, "by_their_bonds_alone": 82, "in_the_pure_crystal": 47}, "4 THz": {"by_the_defects": 130, "by_their_mass_alone": 130, "by_their_bonds_alone": 27, "in_the_pure_crystal": 77}, "6 THz": {"by_the_defects": 67, "by_their_mass_alone": 46, "by_their_bonds_alone": 50, "in_the_pure_crystal": 200}, "8 THz": {"by_the_defects": 70, "by_their_mass_alone": 31, "by_their_bonds_alone": 56, "in_the_pure_crystal": 260}}}, "lowest_resonance": {"frequency_THz": 2.0}, "the_guest's_neighbours": [{"to": "2 O", "distance_Å": 2.02, "stretching_constant_eV_per_Å2": 9.9}, {"to": "4 O", "distance_Å": 2.02, "stretching_constant_eV_per_Å2": 10.6}], "Ge's_neighbours_in_the_pure_crystal": [{"to": "4 O", "distance_Å": 1.89, "stretching_constant_eV_per_Å2": 8.7}, {"to": "2 O", "distance_Å": 1.91, "stretching_constant_eV_per_Å2": 6.1}], "principal_stiffnesses_against_moving_that_atom_alone_eV_per_Å2": {"Hf": [19.4, 29.1, 38.9], "Ge in the pure crystal": [23.8, 25.5, 39.6]}}, "HSE06": {"mean_conductivity_at_300_K_W_per_m_K": {"pure": 51.7, "1e17 per cm³": 51.6, "1e18 per cm³": 51.3, "1e19 per cm³": 48.6, "1e20 per cm³": 36.7, "1e21 per cm³": 17.1}, "defects_per_cm3_that_lower_it_by": {"a tenth": 1.9e+19, "half": 3.5e+20}, "with_1e20_defects_per_cm3": {"fall_at_300_K_percent": 29, "added_thermal_resistivity_at_300_K_m_K_per_kW": 7.9, "conductivity_at_300_K_with_part_of_the_scattering_W_per_m_K": {"the change of mass alone": 40.5, "the change of the bonds alone": 44.3}, "other_conductivities_W_per_m_K": {"across c, at 300 K": {"pure": 43.1, "with_defects": 30.7}, "along c, at 300 K": {"pure": 68.7, "with_defects": 48.6}, "at 200 K": {"pure": 91.6, "with_defects": 54.0}, "at 400 K": {"pure": 35.8, "with_defects": 27.8}, "at 600 K": {"pure": 22.4, "with_defects": 18.9}, "with boundaries that limit free paths to 20 nm, at 300 K": {"pure": 15.3, "with_defects": 13.1}, "with boundaries that limit free paths to 100 nm, at 300 K": {"pure": 27.9, "with_defects": 21.2}, "with boundaries that limit free paths to 1000 nm, at 300 K": {"pure": 42.1, "with_defects": 29.3}}, "below_which_half_of_the_heat_is_carried_by_relaxation_times_at_300_K": {"frequency_THz": {"pure": 4.1}, "free_path_nm": {"pure": 66}}, "mean_scattering_rates_of_phonons_at_300_K_per_ns": {"1.5 THz": {"by_the_defects": 1.5, "by_their_mass_alone": 0.41, "by_their_bonds_alone": 0.22, "in_the_pure_crystal": 13}, "2 THz": {"by_the_defects": 120, "by_their_mass_alone": 1.6, "by_their_bonds_alone": 0.77, "in_the_pure_crystal": 22}, "3 THz": {"by_the_defects": 33, "by_their_mass_alone": 20, "by_their_bonds_alone": 97, "in_the_pure_crystal": 49}, "4 THz": {"by_the_defects": 130, "by_their_mass_alone": 130, "by_their_bonds_alone": 30, "in_the_pure_crystal": 82}, "6 THz": {"by_the_defects": 69, "by_their_mass_alone": 45, "by_their_bonds_alone": 51, "in_the_pure_crystal": 220}, "8 THz": {"by_the_defects": 70, "by_their_mass_alone": 30, "by_their_bonds_alone": 56, "in_the_pure_crystal": 270}}}, "lowest_resonance": {"frequency_THz": 2.1}, "the_guest's_neighbours": [{"to": "4 O", "distance_Å": 2.02, "stretching_constant_eV_per_Å2": 10.8}, {"to": "2 O", "distance_Å": 2.02, "stretching_constant_eV_per_Å2": 9.5}], "Ge's_neighbours_in_the_pure_crystal": [{"to": "4 O", "distance_Å": 1.88, "stretching_constant_eV_per_Å2": 8.5}, {"to": "2 O", "distance_Å": 1.91, "stretching_constant_eV_per_Å2": 5.4}], "principal_stiffnesses_against_moving_that_atom_alone_eV_per_Å2": {"Hf": [20.0, 29.0, 39.4], "Ge in the pure crystal": [23.2, 25.6, 39.7]}}, "PBEsol": {"mean_conductivity_at_300_K_W_per_m_K": {"pure": 44.9, "1e17 per cm³": 44.8, "1e18 per cm³": 44.6, "1e19 per cm³": 42.5, "1e20 per cm³": 32.7, "1e21 per cm³": 15.3}, "defects_per_cm3_that_lower_it_by": {"a tenth": 2.3e+19, "half": 3.8e+20}, "with_1e20_defects_per_cm3": {"fall_at_300_K_percent": 27, "added_thermal_resistivity_at_300_K_m_K_per_kW": 8.3, "conductivity_at_300_K_with_part_of_the_scattering_W_per_m_K": {"the change of mass alone": 35.4, "the change of the bonds alone": 38.9}, "other_conductivities_W_per_m_K": {"across c, at 300 K": {"pure": 37.7, "with_defects": 27.6}, "along c, at 300 K": {"pure": 59.1, "with_defects": 42.9}, "at 200 K": {"pure": 78.8, "with_defects": 48.3}, "at 400 K": {"pure": 31.2, "with_defects": 24.7}, "at 600 K": {"pure": 19.5, "with_defects": 16.7}, "with boundaries that limit free paths to 20 nm, at 300 K": {"pure": 13.9, "with_defects": 12.0}, "with boundaries that limit free paths to 100 nm, at 300 K": {"pure": 25.1, "with_defects": 19.4}, "with boundaries that limit free paths to 1000 nm, at 300 K": {"pure": 37.1, "with_defects": 26.6}}, "below_which_half_of_the_heat_is_carried_by_relaxation_times_at_300_K": {"frequency_THz": {"pure": 4.0}, "free_path_nm": {"pure": 59}}, "mean_scattering_rates_of_phonons_at_300_K_per_ns": {"1.5 THz": {"by_the_defects": 22, "by_their_mass_alone": 0.52, "by_their_bonds_alone": 0.34, "in_the_pure_crystal": 17}, "2 THz": {"by_the_defects": 18, "by_their_mass_alone": 2.1, "by_their_bonds_alone": 4.2, "in_the_pure_crystal": 29}, "3 THz": {"by_the_defects": 47, "by_their_mass_alone": 31, "by_their_bonds_alone": 12, "in_the_pure_crystal": 55}, "4 THz": {"by_the_defects": 110, "by_their_mass_alone": 120, "by_their_bonds_alone": 31, "in_the_pure_crystal": 94}, "6 THz": {"by_the_defects": 65, "by_their_mass_alone": 42, "by_their_bonds_alone": 44, "in_the_pure_crystal": 220}, "8 THz": {"by_the_defects": 70, "by_their_mass_alone": 27, "by_their_bonds_alone": 54, "in_the_pure_crystal": 240}}}, "the_guest's_neighbours": [{"to": "4 O", "distance_Å": 2.02, "stretching_constant_eV_per_Å2": 10.3}, {"to": "2 O", "distance_Å": 2.03, "stretching_constant_eV_per_Å2": 9.1}], "Ge's_neighbours_in_the_pure_crystal": [{"to": "4 O", "distance_Å": 1.9, "stretching_constant_eV_per_Å2": 8.0}, {"to": "2 O", "distance_Å": 1.93, "stretching_constant_eV_per_Å2": 5.4}], "principal_stiffnesses_against_moving_that_atom_alone_eV_per_Å2": {"Hf": [18.1, 27.1, 36.4], "Ge in the pure crystal": [21.4, 23.1, 36.2]}}}, "structure": {"host": {"cell_in_Å": {"r²SCAN": {"a": 4.421, "c": 2.888}, "HSE06": {"a": 4.417, "c": 2.879}, "PBEsol": {"a": 4.449, "c": 2.909}}, "sites_in_r²SCAN": [["Ge", "2a", 0.0, 0.0, 0.0], ["O", "4f", 0.3057, 0.3057, 0.0]], "starting_structure": "a measured one from the Crystallography Open Database"}, "the_guest's_place_in_r²SCAN_as_fractions_of_the_cell": [0.0, 0.0, 0.0], "nearby_atoms_in_r²SCAN_in_Å_from_the_guest_with_x_along_a_and_y_in_the_plane_of_a_and_b": [["Hf", 0.0, 0.0, 0.0], ["O", 1.43, 1.43, 0.0], ["O", 0.9, -0.9, 1.58], ["O", -1.43, -1.43, 0.0], ["O", -0.9, 0.9, 1.58], ["O", 0.9, -0.9, -1.58], ["O", -0.9, 0.9, -1.58], ["Ge", 0.0, 0.0, 2.95], ["Ge", 0.0, 0.0, -2.95]]}, "notes": {"on all the methods": ["These values are for this defect alone, spread at random, with no clusters or precipitates. The higher concentrations may be far more than the crystal can dissolve.", "Spin–orbit coupling is left out.", "In r²SCAN, the added resistivity at 1e20 per cm³ changes by 1.6% without the finest mesh of wavevectors, by relaxation times, and by under 0.1% if the second neighbours' own force constants come from the strain alone.", "The pure crystal's own force constants and scattering rates were calculated once beforehand, in 280 core-hours, which the runs below leave out."]}, "run_times": ["r²SCAN relaxation in VASP (72 atoms): 226 s on 16 vCPUs (AMD EPYC).", "r²SCAN force constants in VASP (72 atoms): 1,060 s on 16 vCPUs (AMD EPYC).", "the change in the force constants, and the supercell's stability, 4 runs: 1 to 2 s each on 4 vCPUs (AMD EPYC).", "r²SCAN relaxation in VASP (192 atoms): 1,242 s on 32 vCPUs (AMD EPYC).", "r²SCAN force constants in VASP, 3 runs (192 atoms): 1,263 to 1,463 s each on 32 vCPUs (AMD EPYC, Intel Xeon).", "the T-matrix, and the Boltzmann equation in phono3py, 3 runs: 174 to 240 s each on 16 vCPUs (AMD EPYC, Intel Xeon).", "the scattering's phase shifts, for any resonances, 3 runs: 72 to 75 s each on 16 vCPUs (Intel Xeon).", "HSE06 relaxation in VASP (72 atoms): 764 s on 16 vCPUs (Intel Xeon).", "HSE06 force constants in VASP (72 atoms): 2,767 s on 16 vCPUs (AMD EPYC).", "PBEsol relaxation in VASP (72 atoms): 91 s on 16 vCPUs (AMD EPYC).", "PBEsol force constants in VASP (72 atoms): 255 s on 16 vCPUs (AMD EPYC)."]}